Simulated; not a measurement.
{"formula": "TeSe5", "space_group": "C2", "property": "point defect", "of": {"defect": "F on Se's site", "site": ["Se", "4c", 0.1149, 0.6164, 0.824]}, "method": {"name": "HSE06 supercell at one k-point, with the atoms held where r²SCAN+rVV10 left them after a search in PBEsol, and corrected for its size", "program": "VASP 6.6.1, with our DFT code for the band gap and the permittivities, and pydefect 0.10.1 for the correction", "known_error": "Twenty donors' levels were 0.13 eV from measured ones on average, but the eight deeper than 0.1 eV were 0.3 off and the worst 1.2."}, "notes": ["Only the nearest neighbours are listed, so longer bonds may be left out.", "The remaining notes are on the crystal's structure and ground state.", "Without spin–orbit coupling, a narrow gap in r²SCAN+rVV10 of a compound of Sb, Te, Hg or Tl can be too wide as well as too narrow."], "structure": {"cell": {"a": 7.542, "b": 4.278, "c": 10.382, "beta": 90.66}, "sites": [["Te", "2a", 0, 0, 0], ["Se", "2b", 0, 0.9516, 0.5], ["Se", "4c", 0.1146, 0.6126, 0.3391], ["Se", "4c", 0.1149, 0.6164, 0.824]], "relaxed_in": "r²SCAN+rVV10", "starting_structure": "a calculated one, made by putting other elements into a structure from the Materials Project or the Crystallography Open Database and relaxing it with the learned potential PET-OMat"}, "values": {"host_band_gap_eV": 1.38, "stable_charges": [1, 0, -1], "transition_levels": [{"charges": "+1/0", "above_valence_band_eV": 0.41, "below_conduction_band_eV": 0.97}, {"charges": "0/-1", "above_valence_band_eV": 0.95, "below_conduction_band_eV": 0.43}]}, "ground_state": {"method": "r²SCAN+rVV10", "program": "our DFT code", "energy_above_hull_meV_per_atom": 1, "magnetic_order": "none"}, "notes_on_the_results": {"notes": ["Charges from +1 to −1 were calculated, in a supercell of 48 atoms whose images lie 11.4 Å apart. There, at one mean-value k-point, away from Γ, VASP relaxed 13 defect structures with PBEsol, and then, with r²SCAN+rVV10, the best at each charge that the defect held. A relaxation stops, often at its first step in the second functional, once it is predicted to gain under 4 meV more in the first or 8 meV in the second, and that gain is counted. One that runs out of steps may have up to 50 meV left. The size correction (after Kumagai and Oba) uses a static permittivity of 12.1 to 19.0 by axis. Of three sites it is on the one that is lowest at a charge of +1, by 0.06 and 0.40 eV in PBEsol. Its other charges were started only there, and on another site its levels may differ. Of the five sites that Se has, only three were calculated.", "VASP then ran HSE06 on three of the defect's structures and on the perfect cell, with the atoms held. Those are the states that were stable in r²SCAN or might become so, and the hybrid hasn't tested any other charge. The valence-band top is the perfect cell's highest level, moved by r²SCAN's step from its k-point to the true top, and the gap of 1.4 eV is HSE06's by our DFT code. These values leave out spin–orbit coupling, which narrows the ground state's gap by 0.03 eV.", "As the Fermi level rises through the gap, the defect's charge goes from +1 to 0, then −1. (+1/0) lies 0.41 eV above the valence-band top and 0.97 eV below the conduction-band bottom. (0/−1) lies 0.95 eV above the valence-band top and 0.43 eV below the conduction-band bottom.", "Counting from the valence-band top, the study from r²SCAN+rVV10's energies, in the same gap, has (+1/0) at 0.32 eV; (0/−1) at 0.80 eV.", "At a charge of +1, it has 1 Te at 2.00 Å, where Se had 1 Se at 2.41 Å and 1 Te at 2.61 Å (of which 1 Se is now 3.12 Å away), and lies 0.8 Å off the site, and one Se atom has moved 0.7 Å away from the defect's site. At a charge of 0, with one unpaired electron and 60% of the atoms' spin on one Se, it has 1 Te at 1.99 Å, where Se had 1 Se at 2.41 Å and 1 Te at 2.61 Å (of which 1 Se is now 3.05 Å away), and lies 0.8 Å off the site. At a charge of −1, it has 1 Te at 1.98 Å, where Se had 1 Se at 2.41 Å and 1 Te at 2.61 Å (of which 1 Se is now 3.12 Å away), and lies 0.9 Å off the site.", "The remaining notes are on the crystal's structure and ground state.", "The crystal's relaxation began in space group P1 with 6 atoms in the primitive cell, and ended within 0.03 Å of the higher symmetry of space group C2."]}, "run_times": {"this_property": ["Our DFT code, r²SCAN single point, 2 runs (6 atoms): 14 s (60 k-points) and 28 s (252 k-points) on 4 vCPUs (Intel Xeon).", "Our DFT code, r²SCAN single point with band energies, 5 runs (6 atoms): from 8 s (60 k-points, bands at 15 k-points) to 53 s (60 k-points, bands at 166 k-points) on 4 vCPUs, summing to 2.1 min.", "Our DFT code, HSE06 single point with band energies (6 atoms, 96 k-points, bands at 7 k-points): 2.3 min on 16 vCPUs (Intel Xeon).", "Our DFT code, r²SCAN DFPT Γ-point phonons, permittivity and Born charges with their ground state (6 atoms, 168 k-points, 1,014-point k-mesh for the density and further k-points of its own for the field's response): 5.0 min on 16 vCPUs (Intel Xeon).", "pydefect, finite-size charge corrections, 14 runs: 2 to 4 s each on 4 vCPUs (AMD EPYC), summing to 37 s.", "Its runs, timed or not, include those on the perfect crystal, and the semilocal search for the defect's structures."]}}